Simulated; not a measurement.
{"formula": "SrMgP2O7", "space_group": "P2_1/c", "property": "Seebeck coefficient against doping and temperature", "of": {"carriers": "electrons"}, "method": {"name": "Boltzmann equation at a constant relaxation time, on r²SCAN's bands with spin–orbit coupling", "program": "The DFT code and BoltzTraP2 26.3.1", "known_error": "In our only tests with gaps over 1 eV in r²SCAN, on three oxides and TiCoSb, whose gaps reach 2.2 eV, it fell short of all 14 measured coefficients, typically by a third. Our checks add no k-points between the lines that a note describes, so a value can occasionally be off by several times what they show, above all where many bands cross near an edge, as in a supercell."}, "notes": ["Each mass is that of one parabolic band with as many electrons and the same conductivity or Seebeck coefficient.", "The values without an axis are for grains of all orientations side by side. In so low a symmetry the axes are the conductivity's principal ones, which are found anew at each doping and temperature.", "While one sign of carrier conducts, the coefficient depends on how the relaxation time changes with energy, and not on its length. The second set of values has scattering in proportion to the density of states, which in doped crystals missed measurements by more, nearly always falling short, and sometimes had the wrong sign.", "The highest power factor is sought among the dopings of 10¹⁷ to 10²¹ per cm³ that give the coefficient the carriers' own sign, and leave the Fermi level within 0.5 eV of the gap.", "Doping only moves the Fermi level in the static crystal's bands, which is crude at 10²¹ per cm³. Phonon drag and polarons are left out, and whether the crystal can be so doped or so heated isn't calculated.", "The remaining notes are on the crystal's structure and ground state.", "The gap in r²SCAN is typically 20 to 30% too narrow, by our tests."], "caution": "Some of these results are doubtful; see the notes after them.", "values": {"net_doping_per_cm3": [1e+18, 1e+19, 1e+20, 1e+21], "seebeck_coefficient_microvolt_per_K": {"300 K": [-402, -211, -68, null], "600 K": [-492, -296, -123, null], "900 K": [-545, -348, -164, null]}, "seebeck_coefficient_with_scattering_by_density_of_states_microvolt_per_K": {"300 K": [-357, -171, -44, null], "600 K": [-445, -251, -88, null], "900 K": [-497, -301, -123, null]}, "seebeck_coefficient_by_axis_microvolt_per_K": {"best conducting": {"300 K": [-402, -211, -68, null], "600 K": [-492, -296, -122, null], "900 K": [-544, -348, -163, null]}, "second": {"300 K": [-402, -211, -68, null], "600 K": [-492, -296, -123, null], "900 K": [-545, -348, -164, null]}, "third": {"300 K": [-402, -211, -67, null], "600 K": [-492, -296, -124, null], "900 K": [-546, -349, -165, null]}}, "conductivity_over_relaxation_time_1e18_per_ohm_m_s": {"300 K": [0.057, 0.56, 5.4, null], "600 K": [0.055, 0.55, 5.4, null], "900 K": [0.054, 0.54, 5.3, null]}, "conductivity_over_relaxation_time_by_axis_1e18_per_ohm_m_s": {"best conducting": {"300 K": [0.058, 0.58, 5.6, null], "600 K": [0.057, 0.57, 5.5, null], "900 K": [0.055, 0.55, 5.4, null]}, "second": {"300 K": [0.056, 0.56, 5.4, null], "600 K": [0.055, 0.55, 5.3, null], "900 K": [0.053, 0.53, 5.2, null]}, "third": {"300 K": [0.056, 0.56, 5.3, null], "600 K": [0.054, 0.54, 5.3, null], "900 K": [0.053, 0.53, 5.2, null]}}, "fermi_level_above_the_conduction_band_bottom_eV": {"300 K": [-0.05, 0.01, 0.15, null], "600 K": [-0.17, -0.04, 0.14, null], "900 K": [-0.3, -0.11, 0.11, null]}, "conductivity_mass_in_electron_masses": {"300 K": [0.5, 0.5, 0.52, null], "600 K": [0.51, 0.51, 0.52, null], "900 K": [0.52, 0.52, 0.54, null]}, "seebeck_mass_in_electron_masses": {"300 K": [0.49, 0.49, 0.5, null], "600 K": [0.49, 0.49, 0.5, null], "900 K": [0.5, 0.5, 0.5, null]}, "highest_power_factor_over_relaxation_time_1e10_W_per_m_K2_s": {"300 K": 2.9, "600 K": 8.1, "900 K": 14}, "doping_at_that_power_factor_per_cm3": {"300 K": 3e+19, "600 K": 9e+19, "900 K": 1e+20}, "seebeck_coefficient_at_that_power_factor_microvolt_per_K": {"300 K": -133, "600 K": -133, "900 K": -137}, "gap_of_these_bands_eV": 6.26}, "structure": {"cell": {"a": 5.312, "b": 8.291, "c": 13.748, "beta": 112.15}, "sites": [["Sr", "4e", 0.0077, 0.1609, 0.2213], ["Mg", "4e", 0.2854, 0.6493, 0.6089], ["P", "4e", 0.3355, 0.2, 0.02], ["P", "4e", 0.4218, 0.0352, 0.6672], ["O", "4e", 0.1081, 0.1892, 0.9123], ["O", "4e", 0.203, 0.0635, 0.7109], ["O", "4e", 0.2748, 0.0966, 0.1007], ["O", "4e", 0.312, 0.6165, 0.7642], ["O", "4e", 0.3239, 0.1143, 0.5526], ["O", "4e", 0.3797, 0.668, 0.4773], ["O", "4e", 0.4734, 0.6409, 0.1534]], "relaxed_in": "r²SCAN", "starting_structure": "a measured one from the Crystallography Open Database"}, "ground_state": {"method": "r²SCAN", "program": "dft", "energy_above_hull_meV_per_atom": 0, "magnetic_order": "none"}, "notes_on_the_results": {"notes": ["The bands have a gap of 6.26 eV, against a gap of 6.26 eV without spin–orbit coupling.", "The sums count the calculated bands' states within 1.2 eV of the band edges, with BoltzTraP2's limit on the Fermi function's argument (fd._FD_XMAX) set to 60. For the second set, our script finds the mean squared velocity at each energy in bins of 0.005 meV, on up to eight randomly shifted k-meshes.", "BoltzTraP2 interpolated the bands from 1,023 k-points that symmetry leaves distinct, and misses further points near the edges by about 1 meV. The crystal's lattice planes lie up to 12.7 Å apart, so each k-point near a band edge was put on a line of 16 across the zone, at right angles to those planes. As a check, the sums were repeated with lines of half as many, and with a Fourier series that is smoother from one line to the next, each time with other random shifts. That changes the given tables of Seebeck coefficients and conductivities by 5% or less, with a coefficient's size taken as at least 86 μV/K and at most 500.", "A null Seebeck coefficient at one doping is where the Fermi level would lie over 0.5 eV beyond the gap, which wasn't calculated."]}, "run_times": {"this_property": ["r²SCAN+SOC single point with band energies, 3 runs (44 atoms, 24 k-points): from 70 s (bands at 46 k-points) to 1.8 min (bands at 68 k-points) on 16 vCPUs (AMD EPYC), summing to 4.2 min.", "r²SCAN+SOC single point with band energies, 7 runs (44 atoms, 24 k-points): from 6.0 min to 19 min (both of those: bands at 131 k-points) on 16 vCPUs (Intel Xeon), summing to 67 min.", "BoltzTraP2, band interpolation and Boltzmann transport, 3 runs (44 atoms, 26 bands): from 22 s (515 irreducible k-points) to 34 s (1,023 irreducible k-points) on 4 vCPUs (Intel Xeon), summing to 87 s.", "Together these used 19 vCPU-hours."]}}